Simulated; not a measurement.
{"title": "Selective deposition: the packing of a layer of acetone on bare TiN(100)", "series": [{"series": "Selective deposition: a layer of acetone on each surface", "what_changes": "the surface"}, {"series": "Selective deposition: a layer of each inhibitor on bare TiN(100)", "what_changes": "the inhibitor"}], "layer": "a layer of C₃H₅O from acetone, held by O–Ti and C–Ti bonds", "equation": "acetone → C₃H₅O* + ½ H₂", "notation": "A star marks what is bound to the surface.", "method": {"slab": "The slab was cut from the bulk crystal, with 4 atomic layers. The lowest 2 are held at the bulk's places. Its pattern was then repeated in a wider cell. For this record DFT relaxed all but the 80 held atoms of the slab's 160 (Ti₈₀N₈₀), in a periodic cell of 13.36 by 13.36 Å at 90° (1.78 nm²) that is 25 Å high.", "dft": "Plane-wave PAW DFT, with a cutoff of 540 eV (around which the plane waves fade out), a 2×2 mesh of k-points shifted from Γ by 0.5 and 0.5 of a step, Gaussian smearing of 0.2 eV and a dipole correction. Each gas is one molecule in a box, at the same cutoff. Structures were converged on r²SCAN+rVV10's own forces, nearly always to 0.04 eV/Å, and to 0.1 unless a doubt says otherwise, by our optimiser, in which a learned potential only chooses the next point. Each energy is then a single point with a search for lower electronic states, magnetic ones included. The values in optB88-vdW, rev-vdW-DF2 and RPBE are such single points on r²SCAN+rVV10's structures, and not those methods' own minima or saddles. RPBE has no dispersion term, so can put a state that dispersion binds, as it does a large adsorbed molecule, far too high.", "form": "Its form is the product of a first reaction on the clean face: scission of one of its C–H bonds on the face's metal atoms. Our rule on r²SCAN+rVV10's rates picked it as the likeliest to last, of the forms that were calculated. The hydrogen that it leaves on the face is taken to go as H₂, with no barrier calculated. The fragment may well go on to lose more, which this layer leaves out.", "search": "Molecules were added one at a time, from 693 starts in all, which the potential PET-MAD (PET-MAD-S 1.6, learned from r²SCAN without spin), with D3(BJ) added, relaxed and ranked. The molecules could change their sites, and evenly spaced starts were tried too. The best were also annealed from 450 K with a second learned potential. At each listed coverage DFT took a few steps from the best few of each search, and relaxed the lowest. A lower packing may exist."}, "known_errors": ["This method's transition states missed our check against measurements: r²SCAN+rVV10 put 18 of 19, mostly of small molecules on silicon and metals, lower against the gas than experiments do, and was off by 0.38 eV on average (76% of their mean size, or 3.7 decades in a rate at 250 °C), and rev-vdW-DF2 by 0.30 eV (59%). A second check judged r²SCAN+rVV10's mean errors by pass marks that we fixed beforehand. Its measurements are mostly of small molecules, and its desorptions mostly of weakly bound ones, near 200 K. The 55 free-energy barriers to desorption from metals were 22% off, mostly too high, which passes, but is no better than guessing one value for all (rev-vdW-DF2 was 30% off, mostly too low, and misses). Without Au and Ag r²SCAN+rVV10's error is 32%, which would miss. The 31 on bare oxides and graphite were 18% off, which passes (rev-vdW-DF2 was 29% off, and misses). The 20 prefactors of desorption were 1.5 decades off, mostly too high, which only just passes, but is no better than guessing one value for all. The 16 free-energy barriers to a first reaction on metals were 26% off, mostly too low, which misses (rev-vdW-DF2 was 26% off, mostly too low, and misses). The 14 free-energy barriers to a layer's decomposition on metals were 51% off, mostly too high, which misses, and is no better than guessing one value for all (rev-vdW-DF2 was 50% off, and misses). The worst was four times too high, in a perfect layer that left its fragments no free site, and 3 more layers gave no value. The 10 chances that a precursor reacts at a collision were 4.2 decades off, too high in 8, which misses, and is no better than guessing one value for all (rev-vdW-DF2 was 4.0 decades off, too high in 8, and misses). About half of those references are our estimates from the dose that saturates a face, whereas the calculation is for its best site. The 12 chances that H₂ or CH₄ reacts at a collision with a metal were 1.6 decades off, too high in 12, which passes (rev-vdW-DF2 was 1.0 decades off, too high in 10, and passes). The 43 full layers' densities were 27% off, which misses. On metals the outcome was right for 42 of 43 molecules that react on heating, and 18 of 27 that leave whole, which misses. Another 5 of its slowest cases hadn't ended. No rate was checked for a precursor of Mo, Ru or Hf, on a native oxide, or for any precursor on a layer.", "Of 30 random early layers that were searched again, twice as hard and from another seed, 28 (nine on conductors) were compared in r²SCAN+rVV10, as the other two had since been given another form. The full layer's count changed in 10 (36%), by one molecule in seven and by two in three, so its density is rough. At the same coverage the mean energy of adding moved by 0.05 eV on average (4% of its mean size), either way. The first molecule's moved by over 0.1 eV in five, and by 0.69 eV (32%) at most.", "Every molecule takes one form, that of the first on the clean face, and counts only if it lies about as close to the face as that. Later reactions, such as further bonds to the face or cross-links, are left out, as are the barriers to adding each molecule. The cell holds a whole number of molecules, so the density comes in steps of 0.56 per nm². A real layer has disorder and gaps that so small a cell can't show.", "Energies are electronic ones, extrapolated to no smearing, with no zero-point, thermal or entropy terms and no spin–orbit coupling. They hold for this slab and coverage, and the slab's size wasn't varied for this case.", "These are calculated steps on ideal slabs, and no forecast of whether or where a film grows, even where the methods agree. A rule that we built on such steps called 22 of 50 published cases of selective deposition rightly (44%), where always saying “no selectivity” gets 25."], "coverages": {"about": "An energy of adding is the equation's, for each molecule that was added since the row before, and is negative where that is favourable. Heights are those of each molecule's top atom above the clean face's four highest heavy atoms. The hidden share and the widest opening (a circle's diameter) are of the molecules' van der Waals spheres, seen from straight above. The spacing is the mean distance to the nearest molecule's foot. Charges are Bader's, for each molecule's largest fragment. All but the energies are r²SCAN+rVV10's.", "in_order": [{"molecules": 0, "per_nm2": 0.0, "dipole_e_Å": -0.25, "work_function_eV": 2.81}, {"molecules": 1, "per_nm2": 0.6, "energy_of_adding_eV": {"r²SCAN+rVV10": -1.38, "rev-vdW-DF2": -1.12, "optB88-vdW": -1.26, "RPBE": -0.14}, "bonds_to_the_face": {"C–Ti": {"for_each_molecule": 1.0, "mean_Å": 2.52}, "O–Ti": {"for_each_molecule": 1.0, "mean_Å": 2.01}}, "heights_Å": [4.1], "spacing_Å": 13.4, "hidden_share": 0.14, "widest_opening_Å": 12.3, "charge_e": -0.69, "dipole_e_Å": -0.4, "work_function_eV": 2.95}, {"molecules": 2, "per_nm2": 1.1, "bonds_to_the_face": {"C–Ti": {"for_each_molecule": 1.0, "mean_Å": 2.51}, "O–Ti": {"for_each_molecule": 1.0, "mean_Å": 2.01}}, "heights_Å": [4.0, 4.1], "spacing_Å": 4.6, "hidden_share": 0.28, "widest_opening_Å": 9.2, "charge_e": -0.67, "dipole_e_Å": -0.51, "work_function_eV": 3.06}, {"molecules": 3, "per_nm2": 1.7, "bonds_to_the_face": {"C–Ti": {"for_each_molecule": 1.0, "mean_Å": 2.52}, "O–Ti": {"for_each_molecule": 1.0, "mean_Å": 2.0}}, "heights_Å": [4.0, 4.1, 4.1], "spacing_Å": 4.7, "hidden_share": 0.42, "widest_opening_Å": 7.5, "charge_e": -0.66, "dipole_e_Å": -0.62, "work_function_eV": 3.16}, {"molecules": 4, "per_nm2": 2.2, "bonds_to_the_face": {"C–Ti": {"for_each_molecule": 1.0, "mean_Å": 2.51}, "O–Ti": {"for_each_molecule": 1.0, "mean_Å": 2.0}}, "heights_Å": [4.0, 4.0, 4.1, 4.1], "spacing_Å": 5.0, "hidden_share": 0.56, "widest_opening_Å": 4.4, "charge_e": -0.66, "dipole_e_Å": -0.69, "work_function_eV": 3.23}, {"molecules": 5, "per_nm2": 2.8, "bonds_to_the_face": {"C–Ti": {"for_each_molecule": 1.0, "mean_Å": 2.53}, "O–Ti": {"for_each_molecule": 1.0, "mean_Å": 1.98}}, "heights_Å": [4.0, 4.0, 4.1, 4.2, 4.3], "spacing_Å": 4.8, "hidden_share": 0.67, "widest_opening_Å": 3.3, "charge_e": -0.65, "dipole_e_Å": -0.73, "work_function_eV": 3.26}, {"molecules": 6, "per_nm2": 3.4, "is": "the full layer", "bonds_to_the_face": {"C–Ti": {"for_each_molecule": 1.0, "mean_Å": 2.54}, "O–Ti": {"for_each_molecule": 1.0, "mean_Å": 1.97}}, "heights_Å": [4.0, 4.0, 4.1, 4.1, 4.2, 4.2], "spacing_Å": 4.3, "hidden_share": 0.78, "widest_opening_Å": 1.4, "charge_e": -0.64, "dipole_e_Å": -0.77, "work_function_eV": 3.29}, {"molecules": 7, "per_nm2": 3.9, "is": "one more than the full layer", "bonds_to_the_face": {"C–Ti": {"for_each_molecule": 1.0, "mean_Å": 2.49}, "O–Ti": {"for_each_molecule": 1.0, "mean_Å": 1.99}}, "heights_Å": [3.9, 4.0, 4.0, 4.3, 4.6, 4.7, 4.8], "spacing_Å": 4.1, "hidden_share": 0.86, "widest_opening_Å": 2.3, "charge_e": -0.63, "dipole_e_Å": -0.7, "work_function_eV": 3.22}]}, "full_layer": {"criterion": "By our own criterion the layer is full once further molecules would each gain over 0.5 eV less than the first, on average. That is the least limit that we use.", "molecules": 6, "per_nm2": 3.4, "count_by_each_method_among_the_listed_coverages": {"r²SCAN+rVV10": 6, "rev-vdW-DF2": 6, "optB88-vdW": 6, "RPBE": 6}}, "values": [{"quantity": "the energy of adding the first molecule", "eV": {"r²SCAN+rVV10": -1.38, "rev-vdW-DF2": -1.12, "optB88-vdW": -1.26, "RPBE": -0.14}, "agreement": "The slab's 3 methods with dispersion agree on the sign, and span 0.26 eV, or 19% of r²SCAN+rVV10's value. RPBE, without dispersion, has the same sign as r²SCAN+rVV10."}, {"quantity": "the mean energy of adding a molecule, up to the full layer", "eV": {"r²SCAN+rVV10": -1.39, "rev-vdW-DF2": -1.14, "optB88-vdW": -1.32, "RPBE": -0.07}, "agreement": "The slab's 3 methods with dispersion agree on the sign, and span 0.25 eV, or 18% of r²SCAN+rVV10's value. RPBE, without dispersion, has the same sign as r²SCAN+rVV10."}], "notes": ["On a 3×3 mesh of k-points, r²SCAN+rVV10 moves the first molecule's energy by -0.05 eV (3%).", "On a 3×3 mesh of k-points, r²SCAN+rVV10 moves the full layer's mean energy by -0.03 eV (2%)."], "structure": {"about": "The full layer as r²SCAN+rVV10 relaxed it, in Å, without the hydrogens on carbon. The vacuum lies along +z.", "cell_in_the_plane": [[13.36, 0.0], [0.0, 13.36]], "molecules": ["C 5.12 7.47 15.44; C 3.86 6.90 14.84; C 3.66 5.54 14.80; O 3.00 7.78 14.40", "C 5.12 0.79 15.44; C 3.86 0.22 14.84; C 3.66 -1.14 14.80; O 3.01 1.10 14.40", "C 9.96 3.73 15.82; C 8.96 3.00 14.98; C 8.98 1.63 14.85; O 8.09 3.77 14.40", "C 9.96 10.41 15.82; C 8.96 9.68 14.98; C 8.98 8.30 14.85; O 8.09 10.45 14.40", "C 14.07 2.33 15.83; C 13.05 1.64 14.98; C 13.00 0.27 14.85; O 12.24 2.46 14.38", "C 14.07 9.01 15.83; C 13.05 8.32 14.98; C 13.00 6.95 14.85; O 12.24 9.14 14.38"], "atoms_of_the_face_that_they_are_bonded_to": "Ti 0.01 0.01 12.33; Ti 2.69 1.34 12.44; Ti 12.02 9.36 12.45; Ti 4.01 12.03 12.33; Ti 9.35 1.36 12.34; Ti 0.01 6.69 12.33; Ti 2.69 8.02 12.44; Ti 7.98 10.69 12.45; Ti 12.02 2.68 12.45; Ti 4.01 5.35 12.33; Ti 9.35 8.04 12.34; Ti 7.98 4.01 12.45"}, "run_times": ["search for a layer's packing with the learned potential PET-MAD and D3(BJ), 12 runs (169 to 268 atoms): 681 to 2,411 s each on 32 vCPUs (AMD EPYC).", "r²SCAN+rVV10 relaxation, with the learned potential PET-MAD choosing the steps, 3 runs (160 to 205 atoms): 131 to 1,098 s each on 16 vCPUs (AMD EPYC, Intel Xeon).", "r²SCAN+rVV10 single point, with a search for lower electronic states, 13 runs (160 to 259 atoms): 884 to 4,215 s each on 16 vCPUs (AMD EPYC, Intel Xeon).", "anneals by molecular dynamics, and relaxations with a learned potential, and not DFT, 11 runs (169 to 259 atoms): 132 to 217 s each on one shared H100.", "r²SCAN+rVV10 start of a relaxation, with the learned potential PET-MAD choosing the steps, 55 runs (169 to 259 atoms): 152 to 1,974 s each on 16 vCPUs (AMD EPYC, Intel Xeon).", "a run of the DFT code that needed more memory (223 atoms): 931 s on 16 vCPUs (AMD EPYC).", "r²SCAN+rVV10 single point, with a search for lower electronic states, 4 runs (160 to 223 atoms): 790 to 1,972 s each on 32 vCPUs (AMD EPYC, Intel Xeon).", "r²SCAN+rVV10 relaxation of a molecule in the DFT code, with the learned potential PET-MAD choosing the steps, 2 runs (2 to 10 atoms): 11 to 42 s each on 8 vCPUs (AMD EPYC, Intel Xeon).", "r²SCAN+rVV10 single point of a molecule in the DFT code, with a search for lower electronic states, 2 runs (2 to 10 atoms): 20 to 46 s each on 8 vCPUs (AMD EPYC, Intel Xeon).", "search for a layer's weakest molecule with the learned potential PET-MAD and D3(BJ) (214 atoms): 137 s on 16 vCPUs (AMD EPYC).", "rev-vdW-DF2 single point, with a search for lower electronic states, 9 runs (160 to 223 atoms): 341 to 1,262 s each on 16 vCPUs (AMD EPYC, Intel Xeon).", "optB88-vdW single point, with a search for lower electronic states, 9 runs (160 to 223 atoms): 410 to 1,560 s each on 16 vCPUs (AMD EPYC, Intel Xeon).", "RPBE single point, with a search for lower electronic states, 9 runs (160 to 223 atoms): 457 to 1,677 s each on 16 vCPUs (AMD EPYC, Intel Xeon).", "rev-vdW-DF2 single point of a molecule in the DFT code, with a search for lower electronic states, 2 runs (2 to 10 atoms): 18 to 22 s each on 8 vCPUs (AMD EPYC, Intel Xeon).", "optB88-vdW single point of a molecule in the DFT code, with a search for lower electronic states, 2 runs (2 to 10 atoms): 16 to 22 s each on 8 vCPUs (AMD EPYC, Intel Xeon).", "RPBE single point of a molecule in the DFT code, with a search for lower electronic states, 2 runs (2 to 10 atoms): 9 to 12 s each on 8 vCPUs (AMD EPYC, Intel Xeon)."]}